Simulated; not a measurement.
{"formula": "Ba6Rh2Au", "space_group": "C2/m", "property": "Bader charges", "method": {"name": "r²SCAN, with Bader's analysis of the density", "program": "our DFT code", "known_error": "In our tests on over 100 crystals, our DFT code's and VASP's mean charges of an element differed by 0.01 e in the median, and by about 0.3 e at most, in perchlorates, where our DFT code's match a calculation with all the electrons."}, "notes": ["Sites are numbered by element in the order of the structure's list, and are given only where an element's atoms differ by 0.05 e or more.", "A Bader charge is not an oxidation state: in a salt it's usually smaller, and in an alloy it also counts how the atoms share the space.", "Our own script averages the atoms' charges, and gives any maximum of the density on a bond between two like atoms of a non-metal or metalloid to those atoms.", "Electrons between the atoms, as in an electride, count as an atom's unless the density has a maximum there.", "The values leave out spin–orbit coupling."], "caution": "The crystal's structure or ground state is in some doubt; see the notes after the results.", "structure": {"cell": {"a": 15.071, "b": 5.906, "c": 10.313, "beta": 119.4}, "sites": [["Ba", "4i", 0.023, 0, 0.7069], ["Ba", "4i", 0.2953, 0, 0.4103], ["Ba", "4i", 0.3475, 0, 0.9051], ["Rh", "4i", 0.1827, 0, 0.6169], ["Au", "2a", 0, 0, 0]], "relaxed_in": "r²SCAN", "starting_structure": "a calculated one from the Alexandria database"}, "values": {"mean_charges_e": {"Ba": 0.89, "Rh": -1.82, "Au": -1.69}, "charges_of_unlike_sites_e": {"Ba1": 0.93, "Ba2": 0.97, "Ba3": 0.77}, "mean_basin_volumes_Å3": {"Ba": 42.2, "Rh": 44.4, "Au": 57.5}}, "ground_state": {"method": "r²SCAN", "program": "our DFT code", "energy_above_hull_meV_per_atom": 46, "magnetic_order": "none", "kind_of_order_is_decided_in_this_method": false}, "notes_on_the_results": {"notes": ["The remaining notes are on the crystal's structure and ground state.", "Another structure of this formula, one from Alexandria in space group P-31m, lies 33 meV per atom below the crystal."]}, "run_times": {"this_property": ["Our DFT code, r²SCAN single point with Bader charges (9 atoms, 240 k-points): 19 s on 16 vCPUs (AMD EPYC)."]}}